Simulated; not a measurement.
{"formula": "Cr2Zn2Al7", "space_group": "C2/m", "property": "Bader charges", "method": {"name": "r²SCAN, with Bader's analysis of the density", "program": "our DFT code", "known_error": "In our tests on over 100 crystals, our DFT code's and VASP's mean charges of an element differed by 0.01 e in the median, and by about 0.3 e at most, in perchlorates, where our DFT code's match a calculation with all the electrons."}, "notes": ["Sites are numbered by element in the order of the structure's list, and are given only where an element's atoms differ by 0.05 e or more.", "A Bader charge is not an oxidation state: in a salt it's usually smaller, and in an alloy it also counts how the atoms share the space.", "Our own script averages the atoms' charges, and gives any maximum of the density on a bond between two like atoms of a non-metal or metalloid to those atoms.", "Electrons between the atoms, as in an electride, count as an atom's unless the density has a maximum there.", "The remaining notes are on the crystal's structure and ground state.", "r²SCAN puts the magnetic metals Cr, Fe and Co too low in energy beside many of their compounds, so one that has been made can seem unstable, most of all where that element is among its competing phases.", "r²SCAN can give a metal moments that are too large, or that the real one lacks, and can choose the wrong order."], "values": {"mean_charges_e": {"Cr": -0.89, "Zn": -1.25, "Al": 0.61}, "charges_of_unlike_sites_e": {"Al1": 0.44, "Al2": 0.71, "Al3": 0.6}, "mean_basin_volumes_Å3": {"Cr": 17.5, "Zn": 19.3, "Al": 13.0}}, "structure": {"cell": {"a": 6.572, "b": 8.056, "c": 6.532, "beta": 107.51}, "sites": [["Cr", "4i", 0.3924, 0, 0.6732], ["Zn", "4g", 0, 0.284, 0], ["Al", "2c", 0, 0, 0.5], ["Al", "4i", 0.1947, 0, 0.9608], ["Al", "8j", 0.2011, 0.3037, 0.6685]], "relaxed_in": "r²SCAN", "starting_structure": "a calculated one from the Alexandria database"}, "ground_state": {"method": "r²SCAN", "program": "our DFT code", "energy_above_hull_meV_per_atom": 66, "magnetic_order": "antiferromagnetic"}, "run_times": {"this_property": ["Our DFT code, r²SCAN single point with Bader charges (22 atoms, 264 k-points, spin-polarised): 61 s on 16 vCPUs (AMD EPYC)."]}}